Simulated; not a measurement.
{"formula": "SrS", "space_group": "Fm-3m", "property": "point defect", "of": {"defect": "La on Sr's site"}, "method": {"name": "HSE06 supercell at one k-point, with the atoms held where r²SCAN+rVV10 left them after a search in PBEsol, and corrected for its size", "program": "VASP 6.6.1, with our DFT code for the band gap and the permittivities, and pydefect 0.10.1 for the correction", "known_error": "Twenty donors' levels were 0.13 eV from measured ones on average, but the eight deeper than 0.1 eV were 0.3 off and the worst 1.2."}, "notes": ["Charges from +1 to −3 were calculated, in a supercell of 54 atoms whose images lie 12.8 Å apart. There, at one mean-value k-point, away from Γ, VASP relaxed 18 defect structures with PBEsol, and then, with r²SCAN+rVV10, the best at each charge that the defect held. A relaxation stops, often at its first step in the second functional, once it is predicted to gain under 4 meV more in the first or 8 meV in the second, and that gain is counted. One that runs out of steps may have up to 50 meV left. The size correction (after Kumagai and Oba) uses a static permittivity of 10.2.", "Only the nearest neighbours are listed, so longer bonds may be left out.", "The remaining notes are on the crystal's structure and ground state.", "The gap in r²SCAN+rVV10 is typically 20 to 30% too narrow, by our tests."], "caution": "Some of these results are doubtful; see the notes after them.", "values": {"host_band_gap_eV": 3.45, "stable_charges": null, "transition_levels": [{"charges": "+1/0", "above_valence_band_eV": null, "below_conduction_band_eV": null}]}, "structure": {"cell": {"a": 6.016}, "sites": [["Sr", "4a", 0, 0, 0], ["S", "4b", 0.5, 0.5, 0.5]], "relaxed_in": "r²SCAN+rVV10", "starting_structure": "a measured one from the Crystallography Open Database"}, "ground_state": {"method": "r²SCAN+rVV10", "program": "our DFT code", "energy_above_hull_meV_per_atom": 0, "magnetic_order": "none"}, "notes_on_the_results": {"notes": ["VASP then ran HSE06 on three of the defect's structures and on the perfect cell, with the atoms held. Those are the states that were stable in r²SCAN or might become so, with any other spin that lay lowest in PBEsol but that neither of the two could hold, and the hybrid hasn't tested any other charge. The valence-band top is the perfect cell's highest level, moved by r²SCAN's step from its k-point to the true top, and the gap of 3.4 eV is HSE06's by our DFT code.", "The study in r²SCAN has these doubts. At a charge of 0 the electron settles on La, whose empty 4f levels r²SCAN puts too low, so that charge's energy and levels aren't settled. The hybrid ran only on its structures, so a level beside a charge of 0 isn't settled here either.", "As the Fermi level rises through the gap, the defect's charge seems to go from +1 to 0. (+1/0) is shallow: no deeper state of its electron was found, and a hydrogen-like model with a calculated band mass of 0.41 free-electron masses binds it by roughly 0.053 eV. No negative state was found to be stable in the gap (but no starting structure put a second electron into the first one's distortion).", "Counting from the valence-band top, the study from r²SCAN+rVV10's energies, in the same gap, has (+1/0) at 3.39 eV. That study's energy at a charge of 0 isn't plain r²SCAN's, whose self-interaction tends to spread a carrier. The trapped electron's energy is taken from its orbital, as calculated in the same structure without that carrier. Not all of that study's levels are settled.", "At a charge of +1, it has 6 S at 2.91 Å, where Sr had 6 S at 3.01 Å.", "Where La has a partly filled d or f shell, its levels are less sure, since its structures and spins come from semilocal functionals, and a hybrid too can misplace such a shell. At a charge of −1 the extra electrons spread widely from each of the search's usual starting structures that settled in PBEsol, whose conduction band lies too low. So three distorted starting structures were relaxed again at a k-point where that band lies 0.28 eV higher. None gave a settled structure with those electrons localised in the gap. A DX centre isn't ruled out.", "HSE06 often makes so wide a gap too narrow, by a few tenths of an eV or, in the widest, by over 2 eV, so levels may lie further from one edge or both than is given, and one just inside the true gap may be missed."]}, "run_times": {"this_property": ["Our DFT code, r²SCAN single point, 2 runs (2 atoms): 4 s (9×9×9 k-mesh) and 6 s (6×6×6 k-mesh) on 4 vCPUs (AMD EPYC).", "Our DFT code, r²SCAN single point with band energies, 3 runs (2 atoms): from 4 s (6×6×6 k-mesh, bands at 46 k-points) to 4 s (7×7×7 k-mesh, bands at 4 k-points) on 4 vCPUs (AMD EPYC), summing to 12 s.", "Our DFT code, HSE06 single point (2 atoms, 6×6×6 k-mesh): 4 s on 16 vCPUs (AMD EPYC).", "Our DFT code, r²SCAN DFPT Γ-point phonons, permittivity and Born charges with their ground state (2 atoms, 6×6×6 k-mesh, further k-points of its own for the field's response): 7 s on 4 vCPUs (AMD EPYC).", "pydefect, finite-size charge corrections, 25 runs: 2 to 3 s each on 4 vCPUs, summing to 62 s.", "Its runs, timed or not, include those on the perfect crystal, and the semilocal search for the defect's structures."]}}